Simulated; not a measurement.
{"formula": "Mg2SnO4", "space_group": "Imma", "property": "point defect", "of": {"defect": "Mg on Sn's site"}, "method": {"name": "r²SCAN supercell at one k-point, searched from several starting structures in PBEsol, corrected for its size, and set against HSE06's band edges", "program": "VASP 6.6.1, with our DFT code for the band edges and the permittivity, and pydefect 0.10.1 for the correction"}, "notes": ["Charges from +4 to −2 were calculated, in a supercell of 84 atoms whose images lie 10.5 Å apart. There, at one mean-value k-point, away from Γ, VASP relaxed 24 defect structures with PBEsol, and then, with r²SCAN, the best at each charge that the defect held. A relaxation stops, often at its first step in the second functional, once it is predicted to gain under 4 meV more in the first or 8 meV in the second, and that gain is counted. One that runs out of steps may have up to 50 meV left. The size correction (after Kumagai and Oba) uses a static permittivity of 7.5 to 8.8 by axis.", "Each charge's spin was chosen at a k-point that splits degenerate levels, and in PBEsol unless another came close there, so a higher one may be the true one. Only the nearest neighbours are listed, so longer bonds may be left out. HSE06 often makes so wide a gap too narrow, by a few tenths of an eV or, in the widest, by over 2 eV, so levels may lie further from one edge or both than is given, and one just inside the true gap may be missed. The edges' error also passes into the formation energies of charged states, and of those with a shallow or localised carrier.", "The remaining notes are on the crystal's structure and ground state.", "The gap in r²SCAN is typically 20 to 30% too narrow, by our tests."], "caution": "Some of these results are doubtful; see the notes after them.", "structure": {"cell": {"a": 6.046, "b": 6.216, "c": 8.596}, "sites": [["Mg", "4c", 0.25, 0.25, 0.25], ["Mg", "4e", 0, 0.25, 0.6371], ["Sn", "4a", 0, 0, 0], ["O", "8h", 0, 0.0181, 0.2357], ["O", "8i", 0.2334, 0.25, 0.0037]], "relaxed_in": "r²SCAN", "starting_structure": "a calculated one from the Materials Project"}, "values": {"host_band_gap_eV": 4.48, "stable_charges": [0, -1, -2], "further_charges_may_be_stable": true, "transition_levels": [{"charges": "0/-1", "above_valence_band_eV": 1.58, "below_conduction_band_eV": 2.9}, {"charges": "-1/-2", "above_valence_band_eV": 2.07, "below_conduction_band_eV": 2.41}], "formation_energy_with_fermi_level_at_valence_band_top_eV": {"0": 3.64, "-1": 5.22, "-2": 7.29}, "formation_energy_with_fermi_level_in_mid_gap_eV": 2.81, "growth_for_these_energies": {"favours_the_defect": "most", "chemical_potentials_from_elements_at_0_K_eV": {"Mg": -4.85, "Sn": -3.42}, "in_equilibrium_with": ["O₂ gas at 1000 K and 1 bar", "solid MgO from the Materials Project"]}, "opposite_growth": {"chemical_potentials_from_elements_at_0_K_eV": {"Mg": -3.15, "Sn": 0.0}, "in_equilibrium_with": ["elemental Sn", "solid SnO₂ from the Materials Project"], "adds_to_formation_energy_eV": 1.72}, "unpaired_electrons": {"0": null, "-1": 1, "-2": 0}, "capture_of_a_carrier": {"charge_before": -1, "captures": "electron", "zero_phonon_line_eV": 2.41, "relaxation_energy_eV": 0.68, "mean_phonon_energy_meV": 61, "huang_rhys_factor": 11.1, "classical_barrier_to_nonradiative_capture_eV": 1.1, "emission_peak_if_radiative_eV": 1.73, "emission_width_at_300_K_eV": 0.53}}, "ground_state": {"method": "r²SCAN", "program": "our DFT code", "energy_above_hull_meV_per_atom": 10, "magnetic_order": "none"}, "notes_on_the_results": {"notes": ["Aligned by the mean electrostatic potential, HSE06's valence-band top lies 0.81 eV below r²SCAN's, and its conduction-band bottom 0.20 eV above r²SCAN's, whose gap is 3.47 eV with the supercell's settings. These values leave out spin–orbit coupling, which hardly changes the ground state's gap. Unless it is said below, a deep level stays put while those edges move, so its depth changes by that edge's shift.", "At a charge of −2, it has 6 O at 2.06 to 2.14 Å, where Sn had 6 O at 2.03 to 2.10 Å. At a charge of −1, with one unpaired electron and 64% of the atoms' spin on two O, it has 6 O at 2.07 to 2.12 Å, where Sn had 6 O at 2.03 to 2.10 Å. At a charge of 0, with two unpaired electrons and 72% of the atoms' spin on two O, it has 6 O at 2.09 Å, where Sn had 6 O at 2.03 to 2.10 Å. At a charge of +1, with one unpaired electron and 65% of the atoms' spin on one O, it has 6 O at 1.97 to 2.12 Å, where Sn had 6 O at 2.03 to 2.10 Å, and 2 O atoms have moved 0.7 to 0.9 Å off their sites, and two O have formed a bond of 1.53 Å.", "At a charge of +2 it or the atoms near it can rearrange, but the best such structure that was found misses being stable by 0.42 eV where it comes nearest: it has 4 O at 1.87 to 2.02 Å, where Sn had 6 O at 2.03 to 2.10 Å (of which 2 O are now 2.60 to 2.72 Å away), and lies 0.9 Å off the site, and one O atom has moved 1.7 Å off its site, and two O have formed a bond of 1.45 Å.", "At a charge of −1 the defect can capture an electron from the conduction-band bottom, which frees 2.41 eV. The atoms then move, by 1.1 amu^½ Å in mass-weighted distance, and give 0.68 eV to phonons, so the emission peaks at 1.73 eV. Of that relaxation, 0.34 eV is the correction for the cell's size, mostly for the ions' polarisation beyond it. The motion and its forces are only those within the cell. By the forces that set off that motion, the phonons' mean energy is 61 meV, and so the Huang–Rhys factor is 11. That makes the band 0.48 eV wide at half its height in the cold, and 0.53 eV at 300 K. The two states' parabolas cross 1.1 eV up, which is the classical barrier to capture without light. Any error in HSE06's gap passes into these energies. Stiff modes rule the phonons' mean energy, so the Huang–Rhys factor is a lower bound. In our tests in GaN, this method's emission peaks were 0.15 to 0.9 eV too low.", "The spin isn't settled, since with no unpaired electrons the charge of 0 lies only about 0.10 eV higher than with two.", "At a charge of +1, but for the move of the valence-band top to HSE06's, holes are bound hardly more deeply than in the perfect crystal, if at all, and may lie on the host. So that charge isn't counted. Whether a charge more positive than 0 is stable isn't known, since that turns on an energy that this method can't give.", "These numbers aren't settled, and are only for information. With the Fermi level at the valence-band top, the formation energy came out at 3.58 eV at a charge of +3, 3.33 eV at +2 and 2.91 eV at +1. Counted from the valence-band top, the runs put the level (+1/0) at 0.73 eV.", "O₂ is taken as no richer than at 1000 K and 1 bar, and all else is at 0 K. With the Fermi level less than 0.83 eV below the conduction-band bottom its energy is below zero, so it would form until it had pushed the Fermi level back.", "The remaining notes are on the crystal's structure and ground state.", "The crystal lies 10 meV per atom above another structure of this formula, one from Alexandria in space group P4_122."], "on_the_method": {"known_error": "This sort of defect wasn't checked systematically, but donors' levels deeper than 0.1 eV were 0.4 eV from measured ones on average, and anion vacancies' 0.6 eV; formation energies were 0.5 eV off for Schottky and Frenkel pairs, nearly all in halides, and a like calculation of neutral oxygen vacancies was 0.8 eV off."}}, "run_times": {"this_property": ["Our DFT code, r²SCAN single point (14 atoms, 4×4×4 k-mesh): 9 s on 4 vCPUs (AMD EPYC).", "Our DFT code, HSE06 single point with band energies (14 atoms, 3×3×3 k-mesh, bands at 1 k-point): 14 s on 16 vCPUs (AMD EPYC).", "Our DFT code, r²SCAN single point with band energies (14 atoms, 5×5×5 k-mesh, bands at 4 k-points): 11 s on 4 vCPUs (AMD EPYC).", "Our DFT code, r²SCAN DFPT Γ-point phonons, permittivity and Born charges with their ground state (14 atoms, 4×4×4 k-mesh, further k-points of its own for the field's response): 23 s on 16 vCPUs (AMD EPYC).", "pydefect, finite-size charge corrections, 26 runs: 2 to 4 s each on 4 vCPUs, summing to 88 s.", "Its runs, timed or not, include those on the perfect crystal, and any on an element, but not those behind its hull of competing phases."]}}